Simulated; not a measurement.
{"formula": "Au4Sn2BiSb", "space_group": "I4/mmm", "property": "Mössbauer parameters", "of": {"nucleus": "197Au"}, "method": {"name": "r²SCAN", "program": "dft", "known_error": "Those of linear gold(I) were 11 to 38% too small, and those of square-planar gold(III) up to 1.9 mm/s off, most of all where the measured one is near zero."}, "notes": ["Spin–orbit coupling is left out, which can move the gradients at and beside Au, Sn, Bi and Sb. In our tests it moved some heavy elements' by next to nothing, and Bi's in Bi₂Se₃ by over half.", "The line was fitted to shifts from −1.47 to +2.45 mm/s, so one outside that range may be further off."], "caution": "Some of these results are doubtful; see the notes after them.", "values": {"sites": {"Au1": {"isomer_shift_mm_per_s": null, "quadrupole_splitting_mm_per_s": 0.69, "Vzz_1e21_V_per_m2": 6.14, "asymmetry": 0.6, "Vzz_axis": "along c (towards a neighbouring Sn)"}, "Au2": {"isomer_shift_mm_per_s": null, "quadrupole_splitting_mm_per_s": -0.43, "Vzz_1e21_V_per_m2": -4.06, "asymmetry": 0, "Vzz_axis": "along c (along its bonds to Bi and Sb)"}}}, "structure": {"cell": {"a": 5.743, "c": 11.514}, "sites": [["Au", "4c", 0, 0.5, 0], ["Au", "4e", 0, 0, 0.2551], ["Sn", "4d", 0, 0.5, 0.25], ["Bi", "2a", 0, 0, 0], ["Sb", "2b", 0, 0, 0.5]], "relaxed_in": "r²SCAN", "starting_structure": "a calculated one from the Alexandria database"}, "ground_state": {"method": "r²SCAN", "program": "dft", "energy_above_hull_meV_per_atom": 42, "magnetic_order": "none"}, "notes_on_the_results": {"notes": ["The parameters are for atoms at rest. Velocities are for the γ ray of 77.3 keV. The splitting has the sign of eQVzz, for the ground level's tabulated quadrupole moment Q of +547 mb (Stone, IAEA, INDC(NDS)-0833, 2021). A site's number counts its element's sites in the structure's order.", "At Au1 the isomer shift comes out as +4.35 mm/s.", "At Au2 the isomer shift comes out as +4.67 mm/s.", "At Au2, a coarser mesh of k-points changes the quadrupole splitting by 0.05 mm/s.", "By Löwdin's projections in the DFT code, Au1's d orbitals hold 9.63 electrons, and dxy + dx²−y² − (dxz + dyz)/2 − dz² is 0.00, with z along the axis of Vzz; Au2's d orbitals hold 9.63 electrons, and dxy + dx²−y² − (dxz + dyz)/2 − dz² is 0.00, with z along the axis of Vzz. These counts move charge from anions to cations, so they compare only between sites with like neighbours, and to about 0.03 electron. A positive imbalance makes Vzz more positive, but uneven p orbitals, which aren't counted, often outweigh it.", "The isomer shift is against a source in Pt, from the density at the nucleus by a straight line that is fitted to the measured shifts of 12 sites. It misses those by nearly a fifth of their range, so the shift isn't given as a value.", "The remaining notes are on the crystal's structure and ground state.", "The crystal's relaxation began in space group Fmmm with 8 atoms in the primitive cell, and ended within 0.03 Å of the higher symmetry of space group I4/mmm."]}, "run_times": {"this_property": ["r²SCAN single point with electric field gradients (8 atoms, 1,960 k-points): 58 s on 4 vCPUs (Intel Xeon).", "r²SCAN single point with electric field gradients on a coarser k-mesh as a check (8 atoms, 972 k-points): 1.8 min on 4 vCPUs (Intel Xeon).", "r²SCAN single point (8 atoms, 432 k-points): 35 s on 4 vCPUs (AMD EPYC).", "Together these used 13 vCPU-minutes."]}}